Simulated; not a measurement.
{"formula": "LiBa2AlO4", "space_group": "P2_1/m", "property": "spin–orbit splittings at the band edges", "method": {"name": "r²SCAN with spin–orbit coupling", "program": "dft", "known_error": "In our tests on 11 semiconductors with no atom heavier than tellurium, r²SCAN's split-off energies were typically 5% under the measured ones (in Carrier and Wei, arXiv:cond-mat/0403409), while its gaps are usually too narrow, and its spin splittings have had only one test against measurement (Sakano et al., arXiv:1205.3005)."}, "notes": ["The bands, and so the gap, were made self-consistent with spin–orbit coupling, with no atom moved.", "The crystal has an inversion, which with time reversal keeps every level twofold, so no band's spins are split.", "Coordinates of k are in the reciprocal axes of the conventional cell.", "The remaining notes are on the crystal's structure and ground state.", "The gap in r²SCAN is typically 20 to 30% too narrow, by our tests."], "values": {"r²SCAN_gap_without_the_coupling_eV": 4.23, "r²SCAN_gap_with_the_coupling_eV": 4.23, "valence_top_at": "Γ", "conduction_bottom_at": "zone-boundary point k = (0.5, 0, 0)", "valence_spin_splitting_meV": 0, "valence_spin_splitting_coefficient_α_eV_Å": 0, "conduction_spin_splitting_meV": 0, "conduction_spin_splitting_coefficient_α_eV_Å": 0}, "structure": {"cell": {"a": 6.193, "b": 5.782, "c": 7.284, "beta": 110.59}, "sites": [["Li", "2e", 0.152, 0.25, 0.3677], ["Ba", "2e", 0.6896, 0.25, 0.4133], ["Ba", "2e", 0.7691, 0.25, 0.9444], ["Al", "2e", 0.2066, 0.25, 0.7887], ["O", "2e", 0.3753, 0.25, 0.0416], ["O", "2e", 0.3752, 0.25, 0.6299], ["O", "4f", 0.0201, 0.0085, 0.732]], "relaxed_in": "r²SCAN", "starting_structure": "a guess, made by putting other elements into another crystal's structure, and relaxing or resizing it with learned potentials"}, "ground_state": {"method": "r²SCAN", "program": "dft", "energy_above_hull_meV_per_atom": 0, "magnetic_order": "none"}, "notes_on_the_results": {"notes": ["Without the coupling, neither edge is a threefold level that lies clear of the other bands, so no split-off energy is given."]}, "run_times": {"this_property": ["r²SCAN+SOC single point with band energies (16 atoms, 36 k-points, with a search for the band edges over many further k-points): 11 s on 16 vCPUs (AMD EPYC)."]}}